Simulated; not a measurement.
{"formula": "MnNi3Al2", "space_group": "P-3m1", "property": "surface energy and work function", "of": {"face": "(0 1 -1 2)", "termination": "MnNi3Al2, with MnNi3Al2 at 2.04 Å beneath it as cut"}, "method": {"name": "r²SCAN on a slab", "program": "dft", "known_error": "In our r²SCAN tests on four faces of Fe and Ni, work functions were 0.25 to 1.0 eV too low, and Fe's mean surface energy matched measurement; other magnets' are untested."}, "notes": ["The slab was started in the crystal's magnetic order, and no other was tried at the face.", "The surface stress is rough: in our test on one face of a metal, it went from 0.8 to 1.9 N/m with the mesh and the thickness.", "The moments are sizes, for each element's outermost atoms, however deep those lie. Each is within a sphere whose radius is about 0.4 of its atom's shortest bond, so a change in that bond at the face changes the value by that alone.", "The cut breaks 22.9 Ni–Al (2.47 to 2.50 Å), 17.2 Ni–Ni (2.86 to 2.90 Å), 11.4 Mn–Al (2.86 Å), 11.4 Mn–Ni (2.49 to 2.50 Å) and 5.7 Al–Al (2.90 Å) bonds per nm², for the two new faces together.", "The slab is bare and stoichiometric. A learned potential (PET-OMat) chose its cut and starting positions, from which r²SCAN relaxed it. A reconstruction may have been missed, and no other thickness was tried.", "The remaining notes are on the crystal's structure and ground state.", "r²SCAN can give a metal moments that are too large, or that the real one lacks, and can choose the wrong order."], "values": {"surface_energy_J_per_m2": 1.87, "work_function_eV": 4.73, "tensile_surface_stress_averaged_over_directions_N_per_m": 2.6, "outer_atoms_move_out_from_slab_middle_A": {"Al": 0.05, "Ni": -0.13, "Mn": 0.12}, "moment_within_spheres_of_topmost_atoms_μB": {"Ni": 0.29, "Mn": 3.97}, "their_moment_within_spheres_in_the_crystal_μB": {"Ni": {"least": 0, "greatest": 0.55}, "Mn": 3.61}}, "structure": {"cell": {"a": 4.056, "c": 5.006}, "sites": [["Mn", "1a", 0, 0, 0], ["Ni", "1b", 0, 0, 0.5], ["Ni", "2d", "1/3", "2/3", 0.1705], ["Al", "2d", "1/3", "2/3", 0.6708]], "relaxed_in": "r²SCAN", "starting_structure": "a calculated one from the Alexandria database", "slab": {"atoms": 72, "thickness_A": 12.2, "surface_cell": {"a": 4.06, "b": 17.25, "gamma": 90.0}}}, "ground_state": {"method": "r²SCAN", "program": "dft", "energy_above_hull_meV_per_atom": 10, "magnetic_order": "antiferromagnetic"}, "run_times": {"this_property": ["The learned potential PET-OMat, first guess at the structure, which DFT may not use (12 atoms): 6 s on 4 vCPUs (AMD EPYC).", "The learned potential PET-OMat, screening and relaxations of candidate slabs, 4 runs: from 28 s (at most 96 atoms, 1 face) to 2.7 min (at most 96 atoms, 12 faces) on 16 vCPUs (AMD EPYC), summing to 4.4 min.", "r²SCAN relaxation in a fixed cell, 4 runs (spin-polarised, cell with vacuum): from 23 s (24 atoms, 81 k-points, 5 steps) to 4.3 min (48 atoms, 54 k-points, 5 steps) on 16 vCPUs, summing to 8.3 min.", "r²SCAN single point, 8 runs (spin-polarised): from 44 s (12 atoms, 1,372 k-points) to 5.7 min (48 atoms, 112 k-points, cell with vacuum) on 16 vCPUs, summing to 19 min.", "Together these used 8.5 vCPU-hours.", "These runs were for 4 cuts of its faces together."]}}